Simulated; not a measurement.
{"formula": "Ag6MgS4", "space_group": "P4_2/nmc", "property": "lattice thermal conductivity", "of": {"temperature_K": 300}, "method": {"name": "harmonic phonons by finite displacements in r²SCAN", "program": "Our DFT code for the forces and phonopy 4.13 for the interpolation, with our own scripts for the force constants and sums", "known_error": "In our tests of r²SCAN, 11 of 136 crystals with a measured structure had an imaginary mode, and in 7 crystals whose lowest mode was at 20i to 73i cm⁻¹, VASP's lay within 9 cm⁻¹ of it."}, "notes": ["The remaining notes are on the crystal's structure and ground state.", "r²SCAN puts Cu's and Ag's filled d levels too high, so such a compound's gap is typically 0.6 to 1.1 eV too narrow, and can close."], "caution": "Some of these results are doubtful; see the notes after them.", "structure": {"origin_choice": 2, "cell": {"a": 8.594, "c": 6.424}, "sites": [["Ag", "4d", 0.25, 0.25, 0.1167], ["Ag", "8f", 0.5659, 0.4341, 0.25], ["Mg", "2a", 0.75, 0.25, 0.75], ["S", "8g", 0.25, 0.5184, 0.0386]], "relaxed_in": "r²SCAN", "starting_structure": "a calculated one from the Alexandria database"}, "values": {"conductivity_W_per_m_K": null}, "ground_state": {"method": "r²SCAN", "program": "our DFT code", "energy_above_hull_meV_per_atom": 49, "magnetic_order": "none"}, "notes_on_the_results": {"notes": ["No conductivity was calculated, since the Boltzmann equation needs every phonon to be real.", "There are imaginary modes at 6 of the 6 wavevectors that were calculated. The lowest calculated mode is 48i cm⁻¹ at Γ. It has 56% of its kinetic energy on Ag and 44% on S. S moves furthest. So the crystal would distort at 0 K, unless zero-point motion prevents it. Heat can make such a structure stable, which harmonic phonons can't show."]}, "run_times": {"this_property": ["Our DFT code, r²SCAN single point (22 atoms, 128 k-points): 47 s on 4 vCPUs (Intel Xeon).", "Our DFT code, r²SCAN single point, 47 runs: from 24 s (22 atoms, 128 k-points) to 5.2 min (44 atoms, 4×4×4 k-mesh) on 16 vCPUs, summing to 2.0 h.", "Our DFT code, r²SCAN DFPT permittivity and Born charges with their ground state (22 atoms, 54 k-points, further k-points of its own for the field's response): 2.3 min on 16 vCPUs (Intel Xeon).", "phonopy, phonon spectrum and thermal properties from given force constants (22 atoms): 3 s on 4 vCPUs (AMD EPYC).", "phonopy, phonon density of states from given force constants (22 atoms): 2 s on 4 vCPUs (AMD EPYC).", "Together these used 32 vCPU-hours."]}}